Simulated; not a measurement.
{"formula": "Mn3Sn", "space_group": "Cmcm", "property": "sound speeds, the Debye temperature, and rough estimates of the thermal conductivity", "method": {"name": "Christoffel's equation for sound, starting from the crystal as relaxed in r²SCAN+rVV10", "program": "dft", "run_in": "r²SCAN+rVV10", "by_quantity": ["Debye temperature, longitudinal speed of sound, transverse speed of sound: r²SCAN+rVV10, from the elastic constants"], "in_general": "The elastic constants, from strained cells in the ground state's own method, give the speeds and the Debye temperature. Cahill's model gives the conductivity of a glass, and Slack's formula a rough one for the crystal, with no scattering calculated and the anharmonicity guessed from Poisson's ratio. In our test on 51 measured crystals, with r²SCAN's elastic constants, Slack's was typically off by a factor of 2.6, either way. The ground state's own program gives the stresses. Our own scripts fit the elastic constants to them, and apply the published formulas.", "caveats": ["Real crystals have a little extra Mn on the Sn sites. This is the ideal Mn₃Sn."]}, "values": {"longitudinal_sound_speed_of_a_polycrystal_in_km/s": 4.26, "shear_sound_speed_of_a_polycrystal_in_km/s": 2.44, "Debye_mean_of_the_sound_speeds_in_km/s": 2.71, "highest_sound_speed_in_any_direction_in_km/s": 4.61, "lowest_sound_speed_in_any_direction_in_km/s": 2.24, "acoustic_impedance_of_a_polycrystal_in_MRayl": 30.8, "Debye_temperature_from_the_elastic_constants_in_K": 318, "least_lattice_thermal_conductivity_at_300_K_by_Cahill's_model_in_W/(m_K)": 0.74, "lattice_thermal_conductivity_at_300_K_by_Slack's_formula_in_W/(m_K)": null}, "structure": {"cell": {"a": 5.708, "b": 9.842, "c": 4.642}, "sites": [["Mn", "4c", 0, 0.1491, 0.25], ["Mn", "8g", 0.2484, 0.9129, 0.25], ["Sn", "4c", 0, 0.6687, 0.25]], "relaxed_in": "r²SCAN+rVV10", "starting_structure": "a measured one from the Crystallography Open Database"}, "notes_on_the_results": {"notes": ["Sound, from the elastic constants by the DFT code's r²SCAN+rVV10: in a polycrystal 4.26 km/s lengthwise and 2.44 in shear, from a bulk modulus of 73.6 GPa, a shear modulus of 43.0 GPa and a density of 7.22 g/cm³. Its acoustic impedance is 30.8 MRayl.", "The three waves' speeds in km/s are 4.20, 2.46 and 2.39 along a; 4.26, 2.46 and 2.24 along b; 4.61, 2.39 and 2.24 along c. Over all directions they range from 2.24 to 4.61.", "Debye temperature: 318 K, from a mean speed of 2.71 km/s, which is over the single crystal's directions and weights the slowest waves most.", "Cahill's model gives 0.74 W/(m K) at 300 K for the conductivity that its lattice would have as a glass, which is roughly the least that it could have.", "In r²SCAN+rVV10 it is a metal, whose electrons carry and scatter heat, so Slack's estimate is left out."]}, "run_times": {"this_calculation": ["r²SCAN+rVV10 relaxation in a fixed cell for the elastic constants, 7 runs (16 atoms, 858 k-points, spin-polarised): from 3.7 min (3 steps) to 28 min (4 steps) on 16 vCPUs, summing to 1.7 h."]}}